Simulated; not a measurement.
{"material": "amorphous SiO₂/largely crystalline HfO₂ with an oxide layer of W", "family": "dipole layers between amorphous silica and largely crystalline hafnia", "design": {"dopant": "W", "codopant": null, "share": 50}, "added_cations_1e14_per_cm2": {"W": 7.26}, "method": "Learned potentials made this structure. NEP89 quenched the two films, and PET-MAD relaxed them, and then, with every mass set to 25 u, melted the middle of the stack at 5000 K, held it at 3200 K for 4.5 ps, cooled it to 1400 K in 9 ps and then to 100 K, and relaxed it. r²SCAN at 500 eV (PAW, Γ point, dipole correction) then relaxed it for up to 12 steps, towards 0.12 eV/Å. Atoms tagged 0 stayed where the potentials put them, and those tagged 2 moved as one body. The undoped stacks' and crystalline oxides' values were calculated beforehand in the DFT code, with the same PAW files. A threshold shift is the vacuum step of a blank, which is the same stack with a layer of HfO₂, less this stack's.", "check_against_measurements": "This method missed its check: for six elements, differences between mean shifts were 0.32 V off, where 0.25 was allowed and predicting no change gives 0.44. That supports a large change's direction, and not its size. The other quantities are unchecked. No measured shift was compared for W.", "limits": "There is no silicon channel, gate metal or fixed charge, and the layer was put at the interface by hand. The potentials have no explicit long-range electrostatics. PET-MAD's energies favour large dipoles more than r²SCAN's do, so it probably exaggerates differences between layers. The slab's free faces can set its gap. The melt's height is fixed by an assumed volume for each oxide, which the added thickness mostly repeats.", "note": "This is one small glass. Its step scatters from glass to glass by 0.6 to 1.2 V, depending on the layer, so only the mean of many is a prediction. A state's shares are as the DFT code divides it among the atoms, and another division would give other shares.", "zero_of_the_shifts": "The blank only adds HfO₂ to HfO₂, which should shift nothing, yet its vacuum step lies 0.26 ± 0.05 V from that of the stack with no layer, for an unknown cause. So the zero of these shifts is unsure by about that much, and those from the blank were mostly more negative than the measured ones. This layer's mean shift is negative from the blank and positive from the stack with no layer, so the calculation doesn't show which way it moves a threshold.", "threshold_shift_of_all_cells_V": {"mean": -0.239, "standard_error": 0.08, "cells": 127, "mean_from_the_stack_with_no_layer": 0.022}, "r2SCAN": {"vacuum_step_hafnia_less_silica_eV": -0.985, "slab_gap_eV": 2.199, "highest_filled_state_shares": {"O": 0.96, "Si": 0.0, "Hf": 0.04, "W": 0.0}, "lowest_empty_state_shares": {"O": 0.36, "Si": 0.01, "Hf": 0.02, "W": 0.62}, "threshold_shift_V": -0.404, "largest_force_left_eV_per_angstrom": 0.12, "dopants": {"W": {"effective_coordination_number": 4.36, "oxygen_bond_angstrom": 1.824, "share_of_its_oxygens_on_Si": 0.19, "share_of_its_oxygens_on_Hf": 0.42}}, "Si_O_Si_bridges": 45, "oxygens_on_one_Si": 6, "O_O_bonds": 0}, "structure_from_the_learned_potentials": {"cell_angstrom": [10.5, 10.5, 31.0], "elements": "O O O Si O O Si Si O O O O O O Si O O Si Si O O O Si O O Si Si Si Si O O O Si Si O O O O O O O O O Si O Si O O O O O O Si Si Si O Si O Si O Si O O Si O Si Si O O O O O O O Hf O O O Hf O O O Hf O O O O Hf Hf Hf O Hf Hf Hf O Hf Hf O Hf O Hf Hf O O O Hf Hf O O O O O Hf O O O Hf O O O Hf Hf O Hf O Hf Hf O O O O O O O O O Hf O O O O O O O O O O W O O W O O O O W O W O W O O W O W O O O W O O O O O O O", "tags": "00101011101100111000011000001111010101111000110011001100011111110000110021212221121112122211212111211121221221111212221222212111111222112222121211111111111111111111111111111111", "positions_angstrom": [[1.993, 1.491, 9.023], [4.124, 2.274, 7.626], [4.387, 7.827, 13.428], [9.264, 4.665, 6.102], [8.616, 8.982, 10.374], [5.684, 2.677, 5.595], [6.135, 10.083, 8.904], [3.908, 3.923, 11.182], [6.413, 1.781, 12.461], [8.797, 4.752, 7.657], [7.065, 4.183, 14.779], [1.048, 5.925, 10.064], [2.145, 7.383, 8.087], [10.11, 0.345, 8.779], [6.675, 5.173, 10.89], [9.73, 8.239, 13.172], [3.576, 3.786, 9.625], [0.971, 0.713, 8.016], [4.201, 2.12, 6.021], [4.209, 0.537, 5.659], [8.827, 8.846, 6.112], [4.166, 2.366, 11.57], [10.067, 9.713, 10.127], [0.707, 1.694, 6.733], [6.186, 9.282, 6.091], [2.077, 8.446, 6.854], [9.853, 7.606, 6.422], [4.667, 9.713, 6.479], [5.246, 1.165, 11.521], [6.498, 8.668, 12.06], [7.768, 4.417, 11.816], [6.668, 4.607, 9.361], [0.854, 7.152, 9.051], [9.046, 3.521, 11.374], [7.365, 2.613, 7.726], [5.179, 4.911, 11.457], [4.688, 10.034, 8.068], [0.671, 8.535, 9.94], [2.907, 2.034, 17.077], [0.867, 6.288, 12.751], [4.552, 10.366, 12.205], [10.065, 7.369, 8.048], [2.804, 2.816, 5.448], [7.881, 3.848, 8.644], [5.908, 0.736, 10.066], [7.841, 1.431, 13.072], [1.689, 9.894, 7.458], [1.978, 3.761, 7.725], [10.496, 4.146, 11.61], [7.309, 6.642, 10.785], [3.549, 8.567, 6.178], [7.71, 10.076, 8.115], [5.274, 9.135, 12.974], [1.155, 5.248, 11.548], [2.926, 2.761, 8.594], [8.186, 3.61, 5.429], [1.425, 3.113, 6.339], [6.169, 8.604, 9.538], [9.627, 9.84, 13.02], [10.412, 10.306, 11.646], [7.212, 8.234, 10.705], [9.017, 2.243, 12.341], [5.081, 1.163, 18.134], [10.37, 6.923, 13.831], [9.304, 6.249, 5.686], [7.235, 2.443, 6.104], [7.643, 9.903, 6.504], [7.726, 0.898, 5.813], [8.845, 3.216, 9.798], [3.862, 4.78, 17.989], [0.268, 4.088, 5.769], [0.856, 7.983, 5.87], [8.269, 4.828, 25.518], [7.543, 1.47, 17.001], [1.725, 3.075, 25.142], [9.638, 1.676, 21.76], [8.267, 1.328, 25.514], [0.253, 10.076, 23.757], [9.64, 8.325, 24.044], [4.591, 3.139, 19.986], [7.037, 2.83, 19.816], [0.251, 3.077, 23.755], [5.113, 6.743, 21.223], [1.608, 4.504, 21.696], [1.793, 1.316, 21.416], [2.976, 10.083, 23.559], [5.182, 2.172, 15.413], [1.726, 10.076, 25.145], [1.726, 6.574, 25.138], [6.976, 6.575, 25.146], [7.116, 1.051, 21.588], [0.308, 1.423, 20.07], [4.392, 8.328, 24.041], [2.898, 10.046, 21.489], [3.02, 8.328, 25.511], [7.974, 9.686, 21.277], [8.435, 6.522, 21.307], [6.849, 7.959, 21.553], [6.972, 3.075, 25.143], [9.199, 5.931, 14.364], [5.97, 4.514, 19.261], [8.225, 3.022, 21.45], [0.577, 1.327, 25.571], [4.009, 10.297, 19.808], [3.02, 4.825, 25.509], [9.639, 1.326, 24.043], [6.946, 8.244, 18.384], [5.828, 8.329, 25.571], [5.502, 3.075, 23.753], [8.552, 7.848, 19.558], [9.729, 10.181, 19.99], [10.375, 6.239, 18.206], [3.086, 3.202, 21.458], [2.978, 6.577, 23.555], [2.012, 3.078, 19.544], [5.504, 6.577, 23.756], [4.387, 1.325, 24.043], [0.579, 4.828, 25.568], [9.369, 8.339, 21.983], [8.227, 10.076, 23.56], [6.975, 10.076, 25.143], [9.638, 4.826, 24.044], [8.27, 8.326, 25.516], [5.662, 1.262, 20.196], [0.579, 8.323, 25.569], [1.859, 6.407, 21.605], [0.066, 8.286, 19.569], [0.95, 8.572, 17.702], [7.772, 6.708, 16.929], [4.324, 1.322, 21.872], [1.743, 9.74, 15.107], [8.226, 6.576, 23.56], [0.254, 6.575, 23.749], [5.827, 4.826, 25.568], [5.714, 9.478, 14.512], [8.858, 4.335, 16.633], [4.391, 4.826, 24.039], [5.826, 1.325, 25.569], [2.973, 3.071, 23.556], [3.018, 1.327, 25.519], [4.26, 4.875, 22.008], [8.224, 3.079, 23.559], [1.548, 8.704, 20.928], [5.506, 10.077, 23.75], [4.191, 8.443, 21.982], [6.719, 9.89, 19.57], [5.822, 6.747, 19.221], [2.552, 3.614, 17.931], [0.693, 7.256, 15.202], [8.366, 9.409, 16.932], [7.601, 5.909, 15.36], [1.734, 0.478, 18.875], [3.363, 7.39, 15.826], [7.038, 7.311, 14.378], [9.887, 3.145, 19.347], [6.652, 2.781, 15.979], [3.349, 9.563, 17.067], [3.41, 0.448, 18.113], [8.148, 5.144, 19.171], [9.597, 4.669, 18.209], [6.264, 3.868, 17.362], [7.923, 1.677, 14.694], [1.828, 8.39, 16.124], [2.597, 4.586, 11.86], [8.882, 0.411, 16.146], [3.292, 6.545, 20.334], [6.67, 5.262, 21.159], [5.672, 8.457, 16.798], [5.145, 7.714, 15.24], [5.573, 5.987, 15.64], [0.069, 6.577, 20.675], [1.062, 4.214, 17.226], [8.119, 10.376, 12.802], [9.201, 4.723, 21.939], [10.181, 1.018, 17.074], [9.848, 10.418, 14.558]]}, "structure_after_r2SCAN": {"cell_angstrom": [10.5, 10.5, 31.0], "elements": "O O O Si O O Si Si O O O O O O Si O O Si Si O O O Si O O Si Si Si Si O O O Si Si O O O O O O O O O Si O Si O O O O O O Si Si Si O Si O Si O Si O O Si O Si Si O O O O O O O Hf O O O Hf O O O Hf O O O O Hf Hf Hf O Hf Hf Hf O Hf Hf O Hf O Hf Hf O O O Hf Hf O O O O O Hf O O O Hf O O O Hf Hf O Hf O Hf Hf O O O O O O O O O Hf O O O O O O O O O O W O O W O O O O W O W O W O O W O W O O O W O O O O O O O", "tags": "00101011101100111000011000001111010101111000110011001100011111110000110021212221121112122211212111211121221221111212221222212111111222112222121211111111111111111111111111111111", "positions_angstrom": [[1.993, 1.491, 9.023], [4.124, 2.274, 7.626], [4.732, 7.799, 13.528], [9.264, 4.665, 6.102], [8.681, 8.983, 10.364], [5.684, 2.677, 5.595], [6.142, 10.074, 8.91], [3.938, 3.891, 11.182], [6.527, 1.639, 12.534], [8.797, 4.752, 7.657], [7.718, 4.373, 14.798], [1.075, 5.914, 10.047], [2.145, 7.383, 8.087], [10.11, 0.345, 8.779], [6.654, 5.192, 10.886], [10.154, 8.388, 13.146], [3.62, 3.745, 9.625], [0.971, 0.713, 8.016], [4.201, 2.12, 6.021], [4.209, 0.537, 5.659], [8.827, 8.846, 6.112], [4.31, 2.375, 11.606], [10.113, 9.728, 10.1], [0.707, 1.694, 6.733], [6.186, 9.282, 6.091], [2.077, 8.446, 6.854], [9.853, 7.606, 6.422], [4.667, 9.713, 6.479], [5.336, 1.131, 11.562], [6.652, 8.794, 12.05], [7.696, 4.382, 11.821], [6.671, 4.618, 9.359], [0.854, 7.152, 9.051], [9.044, 3.594, 11.382], [7.365, 2.613, 7.726], [5.143, 4.961, 11.427], [4.688, 10.034, 8.068], [0.698, 8.53, 9.935], [3.618, 2.412, 17.111], [1.228, 6.4, 12.706], [4.607, 10.341, 12.234], [10.065, 7.369, 8.048], [2.804, 2.816, 5.448], [7.881, 3.848, 8.644], [5.95, 0.719, 10.082], [8.004, 1.404, 13.085], [1.689, 9.894, 7.458], [1.978, 3.761, 7.725], [10.402, 4.368, 11.726], [7.315, 6.653, 10.823], [3.549, 8.567, 6.178], [7.71, 10.076, 8.115], [5.437, 9.179, 13.007], [1.208, 5.278, 11.549], [2.926, 2.761, 8.594], [8.186, 3.61, 5.429], [1.425, 3.113, 6.339], [6.203, 8.594, 9.543], [9.93, 9.966, 12.986], [10.542, 10.421, 11.535], [7.276, 8.25, 10.698], [9.08, 2.248, 12.241], [5.799, 1.361, 18.03], [10.867, 7.133, 13.834], [9.304, 6.249, 5.686], [7.235, 2.443, 6.104], [7.643, 9.903, 6.504], [7.726, 0.898, 5.813], [8.894, 3.298, 9.796], [4.464, 5.169, 18.043], [0.268, 4.088, 5.769], [0.856, 7.983, 5.87], [8.996, 5.079, 25.461], [8.252, 1.812, 17.016], [2.452, 3.326, 25.085], [10.354, 1.912, 21.758], [8.994, 1.58, 25.457], [0.98, 10.327, 23.7], [10.366, 8.576, 23.986], [5.176, 3.332, 19.828], [7.66, 3.121, 19.806], [0.978, 3.328, 23.698], [5.799, 7.003, 21.225], [2.332, 4.793, 21.746], [2.513, 1.57, 21.38], [3.703, 10.334, 23.502], [5.725, 2.494, 15.451], [2.452, 10.327, 25.087], [2.452, 6.826, 25.081], [7.703, 6.826, 25.089], [7.844, 1.314, 21.507], [0.994, 1.692, 20.067], [5.118, 8.579, 23.983], [3.599, 10.297, 21.432], [3.746, 8.579, 25.453], [8.681, 9.938, 21.245], [9.121, 6.762, 21.244], [7.555, 8.218, 21.533], [7.699, 3.326, 25.086], [9.726, 6.164, 14.458], [6.59, 4.773, 19.296], [8.976, 3.297, 21.362], [1.304, 1.578, 25.513], [4.66, 10.576, 19.72], [3.747, 5.076, 25.452], [10.366, 1.577, 23.986], [7.572, 8.501, 18.375], [6.555, 8.581, 25.514], [6.228, 3.326, 23.695], [9.203, 8.147, 19.521], [10.402, 10.463, 19.935], [10.964, 6.588, 18.101], [3.774, 3.457, 21.417], [3.705, 6.828, 23.497], [2.607, 3.42, 19.593], [6.231, 6.829, 23.699], [5.114, 1.576, 23.986], [1.305, 5.08, 25.511], [10.108, 8.596, 21.903], [8.954, 10.327, 23.502], [7.702, 10.327, 25.086], [10.364, 5.077, 23.986], [8.997, 8.577, 25.459], [6.368, 1.493, 20.137], [1.306, 8.574, 25.512], [2.498, 6.688, 21.593], [0.71, 8.56, 19.528], [1.454, 8.982, 17.613], [8.317, 6.951, 16.944], [5.051, 1.572, 21.811], [2.317, 10.04, 14.99], [8.953, 6.827, 23.503], [0.981, 6.826, 23.692], [6.554, 5.077, 25.51], [5.936, 9.614, 14.502], [9.478, 4.579, 16.72], [5.117, 5.077, 23.981], [6.552, 1.576, 25.512], [3.7, 3.323, 23.498], [3.745, 1.579, 25.461], [5.018, 5.066, 21.93], [8.95, 3.331, 23.502], [2.24, 8.977, 20.844], [6.233, 10.328, 23.693], [4.904, 8.73, 21.925], [7.365, 10.144, 19.557], [6.49, 7.001, 19.233], [3.208, 3.953, 18.0], [1.266, 7.561, 15.119], [8.903, 9.669, 16.894], [8.108, 6.161, 15.384], [2.415, 0.827, 18.806], [3.831, 7.592, 15.982], [7.523, 7.554, 14.429], [10.479, 3.383, 19.425], [7.221, 3.04, 16.018], [3.907, 9.89, 16.953], [4.084, 0.754, 18.033], [8.856, 5.447, 19.234], [10.282, 4.969, 18.229], [6.881, 4.171, 17.383], [8.25, 1.758, 14.669], [2.353, 8.736, 16.072], [2.562, 4.436, 11.82], [9.434, 0.649, 16.075], [3.972, 6.796, 20.366], [7.368, 5.519, 21.159], [6.218, 8.622, 16.812], [5.573, 7.849, 15.321], [6.087, 6.134, 15.666], [0.75, 6.81, 20.58], [1.683, 4.493, 17.298], [8.37, 10.357, 12.905], [9.925, 4.984, 21.899], [10.822, 1.204, 16.889], [10.309, 10.63, 14.442]]}, "run_times": ["melt and quench of 2 cells with the learned potential PET-MAD, 64 runs (176 atoms): 2,266 to 5,828 s each on 4 vCPUs (AMD EPYC, Intel Xeon).", "r²SCAN relaxation, 126 runs (176 atoms): 113 to 816 s each on 16 vCPUs (AMD EPYC, Intel Xeon).", "HSE06 single point, 4 runs (176 atoms): 574 to 992 s each on 16 vCPUs (AMD EPYC, Intel Xeon).", "r²SCAN relaxation (176 atoms): 554 s on 16 vCPUs (AMD EPYC)."]}